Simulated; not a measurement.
{"film": "amorphous In₂O₃", "defect": "an oxygen vacancy", "method": "Plane-wave PAW DFT in VASP 6.6.1, with the potentials In_d, Ga_d_GW, Zn, O and H, at 450 eV, in a periodic amorphous cell of about 72 metal atoms, made self-consistent at the one k-point (¼, ¼, ¼). Each run begins with a rough one in PBEsol, which in a charged cell gives a BRMIX warning, as it starts from neutral atoms. Every run is a single point at a structure that r²SCAN relaxed in our DFT code, in a cell that a learned potential had quenched. A defect's structure is a minimum from a search about one site. It needn't be the lowest there, nor its charge the stable one. The cell has one defect for about 100 O, and a uniform background cancels any charge. Its O are matched to the perfect film's by the least movement, which also names any vacant site, and a distance from the defect is from the nearest of that site and its H. The O K edge is the absorption of X-rays by one O's 1s electron, in the dipole approximation, as the mean of three polarisations. The cell is made self-consistent, without spin, with a whole 1s electron or half of one taken from that O and from the cell, in the meta-GGA r²SCAN or LAK. With that density held, the empty levels are found at four special k-points. A line's energy is its level, plus the cost in total energy of the whole hole in the same functional, plus one constant for each method, which puts crystalline ZnO's highest peak at 537.6 eV, the median of seven published spectra, which span 1.1 eV. Lines are Gaussians, 1 eV wide at half height, and there are no vibrations or excitations of a second electron. Everything is for 528 to 548 eV. The edge is where the cross-section first reaches 0.25 Mb, the mean energy is weighted by it, and a peak is a maximum that stands out by 3% of the highest. An initial-state shift is the depth of r²SCAN's 1s level with no hole, less the mean in the perfect cell. For that, the levels of the half of the atoms that lie furthest from the defect are aligned with the perfect cell's. The O is the hydroxyl's, or at a vacancy the one within 4 Å whose level the vacancy changes most, up or down. It's compared with the O at the same site of the perfect film. A film's spectrum would be the mean over all its O. The initial-state shifts aren't corrected for the charged defect's periodic images or background. In, Ga and Zn count as bonded to O within 2.65, 2.35 and 2.5 Å, and to H within 2.45, 2.2 and 2.25, and H to O within 1.3.", "film's_making": "The film is modelled by 7 cubic, periodic and stoichiometric cells of 180 atoms, with no surface and no hydrogen of their own. A learned potential cooled each from a melt, at 30 K/ps from 1,900 to 700 K, at no pressure. Most compositions were cooled more slowly, but those like this one then tend to crystallise. 5 more of this film's cells were dropped for beginning to crystallise. r²SCAN relaxed the cells to zero pressure, though a cube keeps a shear stress of about 1 GPa, and aged them: it put a vacancy (neutral, and +2) or a proton at each O, or a hydride beside each metal atom, relaxed, undid that and relaxed again, and kept any form that was over 0.04 eV lower with no O–O or metal–metal bond. A wider search can still find lower ones. A sputtered or ALD film isn't made so, and its structure may differ.", "known_errors": "At three sites in r²SCAN with a whole hole, a 3×3×3 mesh in place of the four k-points changed the cross-section by 1% on average, and moved the edge and peaks by at most 0.1 eV, though a faint peak can come or go. No larger cell was tried, and no second code has repeated a spectrum.", "lab_check": "Six measured peaks of crystalline β-Ga₂O₃, In₂O₃ and Mg(OH)₂ were compared with our nearest ones. On the scale that we had fixed beforehand, from the highest peaks of ZnO and MgO, r²SCAN's with a whole hole were 1.0 eV off on average, or 30% of the peaks' spacing, which misses our bar of 15%. That matched different peaks of MgO, so after seeing the spectra we set the scale here on ZnO alone. On it the miss is 0.5 eV (15%) with a whole hole in either functional, which is no fresh test. Half a hole does as well on the oxides, but gives no separate first peak in the hydroxide. The heights weren't checked, and we found no measured spectrum of a film like these or of a defect.", "series": "O K edges: oxygen vacancies in amorphous In₂O₃", "cell": {"name": "cell 5, site 125", "atoms_with_no_defect": "In72 O108", "side_Å": 13.43, "film's_density_g/cm³": 6.77}, "charge": "+2", "metals_about_the_vacant_site_in_the_perfect_film": "In4", "atoms_within_4_Å_of_the_defect_or_described_below,_by_their_numbers_in_this_cell,_xyz_in_Å": "the vacant site: 0.00 0.00 0.00; O 155: -2.17 0.54 -0.63; In 0: -1.86 -1.62 0.07; In 39: -0.92 2.20 -0.68; In 10: -0.59 0.18 2.45; O 149: 2.18 0.90 0.93; O 142: -0.74 2.02 1.50; In 61: 2.55 -0.25 -0.70; O 77: 1.37 -1.60 -2.03; O 157: 0.58 -1.47 2.62; O 104: -1.67 -1.76 -2.12; O 129: -2.31 -1.03 2.03; O 105: -0.67 -3.27 0.45; O 146: 2.55 -2.24 0.17; In 30: 1.39 2.60 1.85; O 90: 0.71 3.48 -0.18; In 27: 0.88 -3.32 -0.93; In 52: 0.13 -1.34 -3.64", "about_this_form": ["A wider search in r²SCAN has since found a lower form at this site and charge."], "O": "atom 155", "is": "the most changed O within 4 Å", "neighbours_(and_how_many_O_each_metal_has)": "In at 2.08 Å (5 O), In at 2.20 Å (6 O), In at 2.29 Å (5 O), In at 2.45 Å (6 O)", "from_the_defect_Å": 2.32, "in_the_perfect_film": "In at 2.10 Å (6 O), In at 2.11 Å (6 O), In at 2.23 Å (6 O), In at 2.32 Å (6 O)", "moved_from_there_Å": 0.37, "initial-state_shift_in_r²SCAN_eV": 0.25, "of_which_the_change_from_the_perfect_film_eV": 0.76, "absorption_in_the_perfect_film": {"cross-section_in_Mb_at_every_0.5_eV_from_528_eV": {"r²SCAN, whole hole": "0.00 0.00 0.00 0.01 0.02 0.06 0.14 0.27 0.45 0.64 0.82 0.89 0.79 0.62 0.54 0.50 0.55 0.61 0.63 0.71 0.87 0.97 0.96 0.84 0.67 0.52 0.46 0.41 0.34 0.32 0.34 0.32 0.30 0.30 0.29 0.29 0.29 0.30 0.31 0.35 0.39", "r²SCAN, half a hole": "0.00 0.00 0.01 0.03 0.06 0.12 0.20 0.31 0.46 0.65 0.86 0.96 0.82 0.65 0.62 0.59 0.64 0.65 0.65 0.76 0.93 1.12 1.22 1.11 0.87 0.73 0.65 0.52 0.44 0.44 0.42 0.38 0.37 0.36 0.34 0.33 0.32 0.32 0.35 0.40 0.42", "LAK, whole hole": "0.00 0.00 0.00 0.01 0.03 0.07 0.16 0.28 0.44 0.61 0.79 0.87 0.81 0.66 0.56 0.50 0.52 0.56 0.57 0.65 0.82 0.93 0.92 0.80 0.64 0.51 0.46 0.42 0.35 0.33 0.33 0.30 0.28 0.29 0.29 0.29 0.30 0.30 0.32 0.36 0.39"}, "peaks_in_eV_(and_Mb)": {"r²SCAN, whole hole": "533.4 (0.89), 538.7 (0.98)", "r²SCAN, half a hole": "533.5 (0.96), 539.0 (1.22)", "LAK, whole hole": "533.5 (0.87), 538.7 (0.94)"}, "edge_eV": {"r²SCAN, whole hole": 531.42, "r²SCAN, half a hole": 531.26, "LAK, whole hole": 531.38}, "mean_energy_eV": {"r²SCAN, whole hole": 538.36, "r²SCAN, half a hole": 538.5, "LAK, whole hole": 538.36}}, "absorption_with_the_defect": {"cross-section_in_Mb_at_every_0.5_eV_from_528_eV": {"r²SCAN, whole hole": "0.00 0.00 0.00 0.03 0.10 0.21 0.36 0.62 0.80 0.77 0.74 0.72 0.63 0.53 0.45 0.47 0.52 0.57 0.64 0.73 0.76 0.73 0.69 0.69 0.67 0.58 0.50 0.41 0.35 0.32 0.33 0.31 0.29 0.30 0.34 0.36 0.35 0.32 0.30 0.30 0.33", "r²SCAN, half a hole": "0.00 0.00 0.01 0.06 0.15 0.28 0.48 0.69 0.80 0.84 0.88 0.88 0.78 0.59 0.53 0.57 0.59 0.66 0.75 0.80 0.83 0.84 0.86 0.90 0.84 0.76 0.65 0.53 0.44 0.42 0.40 0.36 0.34 0.37 0.41 0.40 0.37 0.33 0.32 0.34 0.37", "LAK, whole hole": "0.00 0.00 0.01 0.06 0.16 0.24 0.39 0.63 0.73 0.67 0.69 0.71 0.64 0.55 0.48 0.49 0.52 0.54 0.58 0.66 0.71 0.70 0.66 0.67 0.66 0.57 0.49 0.42 0.35 0.32 0.33 0.31 0.28 0.30 0.33 0.35 0.33 0.30 0.29 0.30 0.32"}, "peaks_in_eV_(and_Mb)": {"r²SCAN, whole hole": "532.1 (0.80), 538.0 (0.76), 545.5 (0.36)", "r²SCAN, half a hole": "533.3 (0.88), 539.4 (0.90), 545.2 (0.41)", "LAK, whole hole": "531.9 (0.73), 533.3 (0.71), 538.1 (0.72), 545.5 (0.35)"}, "edge_eV": {"r²SCAN, whole hole": 530.67, "r²SCAN, half a hole": 530.4, "LAK, whole hole": 530.54}, "mean_energy_eV": {"r²SCAN, whole hole": 538.03, "r²SCAN, half a hole": 538.04, "LAK, whole hole": 537.99}}, "change_from_the_perfect_film_eV": {"edge": {"r²SCAN, whole hole": -0.75, "r²SCAN, half a hole": -0.86, "LAK, whole hole": -0.85}, "mean energy": {"r²SCAN, whole hole": -0.32, "r²SCAN, half a hole": -0.47, "LAK, whole hole": -0.37}}, "run_times": ["r²SCAN ground state, with core levels and field gradients, in VASP, 2 runs (179 to 180 atoms): 463 to 911 s each on 16 vCPUs (AMD EPYC).", "r²SCAN single point with a core hole, and its absorption at that density, in VASP, 2 runs (179 to 180 atoms): 1,711 to 2,674 s each on 16 vCPUs (AMD EPYC).", "r²SCAN single point with half a core hole, and its absorption at that density, in VASP, 2 runs (179 to 180 atoms): 2,502 to 3,119 s each on 16 vCPUs (AMD EPYC, Intel Xeon).", "LAK single point with a core hole, and its absorption at that density, in VASP, 2 runs (179 to 180 atoms): 2,018 to 2,293 s each on 16 vCPUs (AMD EPYC, Intel Xeon).", "LAK ground state, with core levels and field gradients, in VASP, 2 runs (179 to 180 atoms): 540 to 899 s each on 16 vCPUs (Intel Xeon)."]}